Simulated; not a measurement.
{"formula": "V2Ni3Ru", "space_group": "Cmmm", "property": "orbital make-up of the electronic states", "method": {"name": "r²SCAN, with Löwdin's projections of the states", "program": "our DFT code", "known_error": "In our tests on 61 crystals, our DFT code and VASP agreed within 0.05 eV on a centre and 1 point on a share nine times in ten, but another choice of orbitals often changes a share by 10 to 60% of itself, and typically moves a centre by 0.1 eV, or by 0.3 for an early metal's d and 0.7 for a metal's p."}, "notes": ["Our DFT code projects the states on free atoms' orbitals, made orthogonal by Löwdin's method, and our own script averages over energy, so counts and shares are approximate.", "A shell's centre is the mean energy of the middle 80% of its filled states, over all its element's atoms, and its marks are the means around their 10% and 90% points. Its count includes its share of the bonds, so a formally empty shell has one too.", "Energies are from the Fermi level, and states are counted down to −12 eV, or −17 for V 3d. A shell may have gaps between its marks, so its centre is a mean and needn't be a level. Weight in a distant band can pull a mark far out, and the centre too.", "Densities of states are of both spins, and are converged to about 5%, except beside narrow peaks and in dips. Those at the Fermi level are averaged over about 0.1 eV, so beside a steep edge they take in its tail.", "The rest of the states lies in shells that aren't named, such as most elements' outer s, or in no orbital, as between the atoms. Most metals' empty p shells aren't projected on, so their neighbours' counts and shares take in part of that weight."], "caution": "The crystal's structure or ground state is in some doubt; see the notes after the results.", "structure": {"cell": {"a": 3.54, "b": 10.712, "c": 3.721}, "sites": [["V", "4i", 0, 0.3386, 0], ["Ni", "2c", 0.5, 0, 0.5], ["Ni", "4j", 0, 0.1692, 0.5], ["Ru", "2a", 0, 0, 0]], "relaxed_in": "r²SCAN", "starting_structure": "a calculated one from the Alexandria database"}, "values": {"filled_shells": {"V 3d": {"electrons_per_atom": 3.9, "centre_eV": -2.4, "lower_mark_eV": -4.8, "upper_mark_eV": -0.4}, "Ni 3d": {"electrons_per_atom": 8.8, "centre_eV": -2.39, "lower_mark_eV": -4.1, "upper_mark_eV": -1.0}, "Ru 4d": {"electrons_per_atom": 7.4, "centre_eV": -3.35, "lower_mark_eV": -5.2, "upper_mark_eV": -0.9}}, "states_at_the_fermi_level_per_eV_per_atom": 0.9, "mean_states_per_eV_per_atom_in_ranges_from_the_fermi_level": {"−1.5 to 0 eV": 1.13, "−0.3 to 0 eV": 0.87, "0 to 0.3 eV": 1.0, "0 to 1.5 eV": 1.05}, "shares_at_the_fermi_level_percent": {"V 3d": 44, "Ni 3d": 38, "Ru 4d": 12, "the rest": 6}, "states_at_the_fermi_level_per_eV_per_atom_of_its_element": {"V 3d": 1.19, "Ni 3d": 0.69, "Ru 4d": 0.63}}, "ground_state": {"method": "r²SCAN", "program": "our DFT code", "energy_above_hull_meV_per_atom": 77, "magnetic_order": "antiferromagnetic"}, "notes_on_the_results": {"notes": ["Within 1.5 eV of the Fermi level the density of states, per eV and atom and averaged over about 0.1 eV, is highest (1.86) at the lower end of that range. Within 1.5 eV of the Fermi level it is lowest (0.64) at −0.60 eV.", "The remaining notes are on the crystal's structure and ground state.", "DFT often gives a metal weak moments that the real one lacks, so this one's may not be real."]}, "run_times": {"this_property": ["Our DFT code, r²SCAN single point with density of states (12 atoms, 11×11×11 k-mesh, 20×20×20 k-mesh for the density of states, spin-polarised): 3.3 min on 16 vCPUs (AMD EPYC)."]}}